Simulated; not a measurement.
{"material": "amorphous Hf₄₆Si₃₆Zr₁₈ oxide", "nominal_atomic_percent": {"Hf": 15.33, "O": 66.67, "Si": 12.0, "Zr": 6.0}, "how_its_cells_were_made": "The learned potential PET-MAD-S 1.6 cooled 6 melts of about 100 atoms (starting temperature 4100 to 4500 K) at 89 to 99 K/ps, with its pressure corrected to DFT's, to 45% of their starting temperature, and then to 300 K in a few ps. VASP, in r²SCAN+rVV10 without spin, then relaxed each glass's atoms and volume at 0 K. Springs kept the hot anions from pairing. So fast a quench leaves more disorder than a real glass has, and the composition may really crystallise or unmix.", "cell": "Number 4 of 6. One cell's values scatter about the glass's.", "atoms_in_the_cell": {"Hf": 15, "O": 66, "Si": 12, "Zr": 6}, "structure": {"method": "A learned potential's quench, last relaxed in r²SCAN+rVV10 by our DFT code.", "cubic_cell_side_angstrom": 10.916, "positions_angstrom": {"Hf": [[9.42, 8.25, 9.42], [6.36, 8.05, 7.37], [2.95, 9.79, 3.96], [4.21, 8.47, 0.71], [6.94, 5.68, 4.97], [3.36, 6.65, 8.3], [0.08, 5.17, 9.78], [9.45, 10.9, 0.73], [4.18, 3.75, 6.61], [7.09, 5.57, 9.1], [8.91, 8.25, 2.48], [0.32, 8.75, 6.54], [9.52, 5.48, 6.89], [0.03, 0.46, 4.04], [9.97, 0.63, 8.26]], "O": [[1.81, 0.15, 2.63], [7.21, 5.98, 0.13], [9.09, 5.18, 8.88], [8.46, 10.19, 9.63], [3.31, 3.87, 1.18], [0.36, 7.45, 5.1], [5.38, 6.62, 8.57], [10.02, 7.42, 7.52], [5.76, 7.27, 5.48], [0.88, 2.23, 4.38], [6.63, 1.22, 9.62], [10.35, 1.5, 1.83], [10.06, 10.45, 5.96], [4.77, 5.71, 3.91], [2.09, 5.68, 9.72], [9.96, 1.2, 10.09], [10.28, 6.84, 2.77], [4.9, 6.71, 1.25], [0.62, 9.99, 0.34], [0.13, 4.94, 4.94], [8.95, 6.29, 4.94], [3.41, 8.08, 9.86], [7.64, 7.66, 8.98], [6.44, 3.72, 8.94], [6.12, 4.59, 1.98], [1.29, 9.93, 4.96], [7.29, 6.81, 2.7], [7.92, 8.87, 6.39], [7.5, 6.07, 6.98], [2.65, 8.82, 2.01], [4.97, 1.93, 7.53], [2.64, 10.8, 8.23], [8.33, 3.11, 1.41], [6.05, 9.92, 8.39], [10.85, 9.71, 8.55], [4.09, 2.82, 4.64], [3.62, 0.2, 5.3], [4.31, 8.59, 7.2], [1.81, 8.07, 7.8], [3.41, 7.98, 4.48], [7.42, 9.55, 3.45], [10.53, 3.88, 2.81], [7.0, 1.78, 5.3], [4.39, 2.37, 10.04], [5.98, 9.21, 1.07], [7.76, 3.81, 3.83], [2.27, 3.18, 6.64], [7.6, 0.29, 1.5], [0.0, 2.02, 7.31], [9.98, 9.98, 2.83], [8.07, 0.58, 7.52], [2.19, 4.42, 3.54], [3.55, 5.93, 6.27], [5.08, 10.67, 2.98], [5.93, 4.33, 5.87], [3.08, 10.34, 0.15], [5.87, 2.32, 2.73], [3.89, 4.56, 8.43], [1.42, 3.04, 9.26], [0.34, 4.68, 7.7], [9.04, 8.76, 0.64], [9.19, 1.47, 4.47], [8.8, 3.7, 6.14], [10.58, 3.89, 0.28], [5.94, 10.56, 5.77], [10.66, 7.02, 10.29]], "Si": [[0.79, 3.77, 3.94], [9.99, 3.07, 1.52], [10.46, 6.34, 4.28], [8.29, 2.72, 5.01], [5.62, 2.35, 9.03], [6.51, 10.23, 2.22], [4.25, 6.76, 5.05], [1.92, 10.17, 1.29], [7.08, 3.33, 2.39], [1.06, 3.18, 7.66], [6.41, 6.15, 1.49], [7.25, 10.9, 8.83]], "Zr": [[3.03, 3.8, 10.16], [4.35, 10.56, 7.16], [4.04, 4.03, 2.96], [5.26, 1.21, 4.46], [1.91, 9.48, 9.39], [7.96, 10.54, 5.46]]}}, "density": {"method": "The volume that VASP's r²SCAN+rVV10 gave after the learned potential's quench.", "known_error": "It was 4% from the measured density (root mean square) in 45 oxide glasses and dense films.", "g_per_cm3": 5.89}, "thermal_conductivity": {"method": "Calculated by the harmonic theory of Allen and Feldman, in r²SCAN+rVV10 without spin, by our plane-wave PAW DFT code. That relaxed the cell's atoms again at its volume, to 0.003 eV/Å, and found its force constants by perturbation theory, at 500 eV and Γ. They were interpolated to 4×4×4 wavevectors, with the long-ranged forces of the Born charges. A mode's diffusivity sums its couplings to the others by the heat flux, and we gave that sum's delta function a Gaussian's standard deviation of 1.2 meV, which is four spacings of the lower half of the modes. The modes have Bose–Einstein statistics, and the structure is frozen at every temperature. Anharmonicity, the long free paths of sound waves, any electrons' heat and a film's interfaces are left out.", "known_error": "It usually reads low, and it failed its check on films. For about 55 bulk oxide glasses at room temperature, it gave a median 0.8 of the measured value, and 0.65 to 1.1 for eight in ten. About a quarter of those were measured as diffusivities, which we multiplied by our own heat capacities. For 19 oxide and nitride films the median was 0.8 too, but that range was 0.5 to 1.6, and it predicted the changes between one laboratory's films no better than assuming none. In–Zn and In–Ga–Zn oxides read 0.45 to 0.75, and no oxide of Hf or Zr could be checked. Other temperatures are nearly unchecked, and the cold values can be much lower still, as Si₃N₄'s was at 100 K.", "at_300_k_w_per_m_k": 0.654, "along_x_y_and_z_at_300_k_w_per_m_k": [0.691, 0.644, 0.627], "by_temperature_w_per_m_k": {"100 K": 0.332, "150 K": 0.45, "200 K": 0.538, "250 K": 0.604, "300 K": 0.654, "400 K": 0.72, "500 K": 0.76, "600 K": 0.786}}, "dielectric_response": {"method": "Perturbation theory in r²SCAN+rVV10 by our DFT code, on a shifted 2×2×2 mesh, with the ions' part from the harmonic modes at Γ. One soft mode can dominate that part in a cell.", "known_error": "These weren't themselves checked against measurements. In 356 oxide cells both constants were a median 2% above those of a method in VASP, whose static constant erred by about 25% against measured oxides. That one was 1.6 to 1.8 times too high for five of nine films with much La or Zr, and only 0.4 to 0.6 of the four highest measured constants, those of Nb₂O₅, SrTa₂O₆, LaLuO₃ and a bismuth borate.", "electronic_dielectric_constant": 3.5, "static_dielectric_constant": 11.6, "mean_born_charges_e": {"Hf": 4.76, "O": -2.16, "Si": 3.54, "Zr": 4.79}}, "run_times": ["r²SCAN+rVV10 relaxation, perturbation theory with a field and Allen–Feldman sums in our DFT code (99 atoms): 656 s on 16 vCPUs (AMD EPYC)."]}